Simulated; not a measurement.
{"film": "amorphous In–Zn oxide (In:Zn = 2:1)", "defect": "an oxygen vacancy", "series": "Oxygen vacancies in amorphous In–Zn oxide (In:Zn = 2:1), from site to site", "method": "Plane-wave PAW DFT in our DFT code, at the one k-point (¼, ¼, ¼) and at the film's own fixed lattice. r²SCAN found the structures, with the middle of a smooth cutoff at 330 eV in the searches and then at 540 eV. HSE06, DD-PBE0 and HISS are single points at those structures, at 510 eV. DD-PBE0 has 1/ε∞ = 0.246 of exact exchange, by the film's calculated ε∞, and HISS is a double range-separated hybrid. An even number of electrons was relaxed without spin, and then tested for a lower magnetic state in r²SCAN, but in the hybrids only at saddles with a narrow gap. \"HSE06, relaxed\" is no single point, but has each structure converged again in HSE06. At each charge DFT relaxed starting structures about the site, and for a full shell that stayed there a learned potential proposed more. The lowest form at the site was taken, which needn't be the lowest in the cell. Where hops were searched, it then settled, step by step, into any lower minimum that it reaches with its electrons kept, either over less than 0.2 eV or, if that minimum is no hop away, by a way no higher than its lowest hop. Values are for the settled form unless they say otherwise. A vacancy lies at that O site of the perfect film which is left over when all O are matched to those by the least movement, so it can move while trapped electrons stay on some of the same metals. An ionised one often settles at another site, and its main level then includes that move. Annealing, which wasn't done, would let an ionised one find lower sites and the glass close up further about it, and so raise its levels. A formation energy has the Fermi level at the conduction edge, counts O from ½O₂ and H from ½H₂ at rest, and has Kumagai and Oba's correction for a charge's images. A level (q/q′) is the Fermi level at which those charges tie. Levels are counted from the same method's conduction edge in the perfect cell, with its atoms at rest, so a negative one is in the gap and a positive one in the band. That edge is at Γ, from a 2×2×2 mesh. Electrons that spread over more than a quarter of the atoms are the band's, and give no value. Atoms' shares and charges, lengths and harmonic wavenumbers are r²SCAN's. A free energy adds the ideal gas and three modes for each atom that comes or goes, and no other change in the film's vibrations or edges. To see whether the glass itself had relaxed, each full shell's form was undone, with any missing O put back in the best of up to 25 holes. A form one hop away wasn't, and may include such a gain. It's the end of one of the lowest few hops, and others may end lower. In, Ga and Zn count as bonded to O within 2.65, 2.35 and 2.5 Å, and to H within 2.45, 2.2 and 2.25. A bond to O is broken or made if it passes that by 0.15 Å on both sides. Coordinates are in Å from the O, the vacant site, the H or the middle of two H.", "film's_making": "The film is modelled by 8 cubic, periodic and stoichiometric cells of 168 atoms, with no surface and no hydrogen of their own. A learned potential cooled each from a melt, at 30 K/ps from 1,900 to 700 K, at no pressure. Most compositions were cooled more slowly, but those like this one then tend to crystallise. r²SCAN relaxed the cells to zero pressure, though a cube keeps a shear stress of about 1 GPa, and aged them: it put a vacancy (neutral, and +2) or a proton at each O, or a hydride beside each metal atom, relaxed, undid that and relaxed again, and kept any form that was over 0.04 eV lower with no O–O or metal–metal bond. A wider search can still find lower ones. A sputtered or ALD film isn't made so, and its structure may differ.", "known_errors": "At 34 sites r²SCAN's search was repeated with twice the effort and another seed. Of their 60 forms, 49 kept their energy within 0.05 eV. Seven came out lower, by up to 0.4 eV (about 30% of r²SCAN's gap), and four higher, by up to 0.75. Forms in five compositions were relaxed again in cells eight times as large, in r²SCAN at the lower cutoff and with no new search. Some bare vacancies then gave their electrons to the band, and fell by 0.4 to 1.5 eV (30% of r²SCAN's gap or more), so the small cell can hold forms that a film wouldn't. They were all three neutral ones whose filled level lay within 0.3 eV of the conduction edge, three of 13 from there to 0.7, and seven of nine at +1 within 0.6, but none of 13 deeper forms. With electrons kept at the defect, 39 levels moved by 0.05 eV (root mean square; 4% of that gap), and 81 formation energies by 0.06, but 20 others, in which more than five atoms move over 0.5 Å, by 0.18 (15%). At the same structures, 16 r²SCAN levels differed in VASP by 0.04 eV, and 40 formation energies by 0.07 (root mean squares; 3 and 5% of the gap). From each method's conduction edge, 29 levels lay on average 0.57 eV higher in r²SCAN than in the RPA with G₀W₀'s edge, and 0.40 higher in HSE06 (19 and 14% of G₀W₀'s gap). DD-PBE0's and HISS's differed from the RPA's by 2 and 5% of it (root mean squares), though their gaps are 17% wider. Where the ionised vacancy barely stays at its site, how far it settles depends on the search. ", "lab_check": "We found no measured thermodynamic level or formation energy of this defect in an amorphous film, so those and their trends with composition are unchecked. In crystalline ZnO, each method makes the vacancy deep, with no stable +1 charge, as is observed. Its filled level's depth there was 32% (1.0 eV) less than its absorption peak's energy in HSE06, which misses our bar of 0.8 eV, and 9 to 11% less in DD-PBE0 and HISS. With no bar set, 53 neutral vacancies' filled levels in amorphous InGaZnO₄ were compared with the mean optical depths of states in two sorts of transistor, which were put down to vacancies only by comparison with DFT. On average HSE06's were 17 and 31% too shallow, DD-PBE0's 36 and 13% too deep, and HISS's within 15%. HSE06's gap of amorphous InGaZnO₄ is 21% under measured ones, and DD-PBE0's and HISS's are 8 to 9% over.", "cell": {"atoms": "In48 Zn24 O96", "side_Å": 13.01, "film's_density_g/cm³": 6.48}, "site": "cell 7, site 78 (In3Zn), an O that was chosen at random, apart from its cell's others", "that_O_in_the_perfect_film": {"its_metals_(and_how_many_O_each_has)": "Zn at 2.10 Å (5 O), In at 2.15 Å (6 O), In at 2.17 Å (5 O), In at 2.30 Å (5 O)", "Bader_charge_e": -1.3, "electron's_potential_energy_over_the_mean_at_O_eV": 0.03, "atoms_within_3.5_Å_xyz": "O 0.00 0.00 0.00; Zn 0.17 -0.52 2.03; In -1.59 -0.76 -1.24; In 1.48 -1.46 -0.63; In 1.25 1.62 -1.04; O 0.15 -1.41 -2.38; O 2.73 0.15 -0.91; O 1.84 -1.75 1.43; O -1.17 0.88 2.52; O 0.97 2.67 0.75; In -0.96 2.59 1.26; O -3.05 -0.79 0.30; O 0.64 1.50 -2.96; O -1.06 -2.07 2.56; O -2.43 1.05 -2.25"}, "cell's_gap_eV": {"r²SCAN": 0.91, "HSE06": 1.94, "DD-PBE0": 2.59, "HISS": 2.83, "HSE06, relaxed": 2.01}, "calculated_static_permittivity_in_the_correction": 14.2, "charges": [{"charge": "+2", "starting_structures": "25, of which 5 went to another place or bonding", "film's_change": {"furthest_move": "Zn by 1.29 Å", "move_over_0.5_Å": "3 Zn, 4 O and 4 In", "bonds_broken": "2 In–O and 4 Zn–O", "bonds_made": "4 In–O and 1 Zn–O"}, "atoms_within_3.5_Å_xyz": "In -1.67 -0.76 -1.32; O 0.23 -1.03 -2.07; Zn 0.42 -0.68 2.24; O -0.88 0.77 2.31; In 2.13 -1.46 -0.90; O 0.92 2.56 0.53; In 1.21 2.04 -1.44; O 1.90 -1.62 1.22; O 2.56 0.53 -1.06; O -2.89 -0.90 0.31; In -0.94 2.61 1.26; O -0.93 -2.11 2.54; O -2.37 1.04 -2.29", "formation_energy_eV": {"r²SCAN": 2.32, "HSE06": 2.31, "DD-PBE0": 2.9, "HISS": 3.08, "HSE06, relaxed": 2.38}, "of_which_the_images'_correction_in_r²SCAN_eV": 0.41, "a_lower_form_one_hop_away": {"hop": "the vacancy moves", "barrier_in_r²SCAN_eV": 0.84, "formation_energy_eV": {"r²SCAN": 1.69, "HSE06": 1.83, "DD-PBE0": 2.41, "HISS": 2.82, "HSE06, relaxed": 1.87}}}, {"charge": "+1", "starting_structures": "3, of which 3 gave electrons to the conduction band", "no_form": "r²SCAN found none here, and the hybrids weren't tried."}, {"charge": "0", "starting_structures": "38, of which 35 gave electrons to the conduction band", "no_form": "Its form gave its electrons to the conduction band at the full cutoff."}], "level_(+2/0)_from_the_conduction_edge_eV": "None is given: in r²SCAN the lowest form that held further electrons lost them when relaxed further, so there it's probably a shallow donor.", "notes": ["At charge +2, the film doesn't go back once the defect is undone, but in r²SCAN stays 0.09 eV over where it began."], "note_on_the_runs": "A run of rough relaxations has up to four, with the time of all and the steps of the longest.", "run_times": ["rough r²SCAN relaxations of a search, in our DFT code, 20 runs (167 to 168 atoms): 53 to 850 s each on 4 vCPUs (AMD EPYC).", "relaxations with a learned potential, and not DFT, 2 runs (167 atoms): 6 to 8 s each on one shared H100.", "rough r²SCAN relaxations of a search, in our DFT code, 16 runs (167 to 168 atoms): 88 to 677 s each on 8 vCPUs (AMD EPYC).", "r²SCAN relaxation and single point, in our DFT code, 4 runs (167 to 168 atoms): 189 to 390 s each on 8 vCPUs (AMD EPYC).", "single points in HSE06, DD-PBE0, HISS, with the search for lower states, in our DFT code, 3 runs (167 to 168 atoms): 40 to 51 s each on one H200.", "HSE06 relaxation and single point, in our DFT code, 2 runs (167 to 168 atoms): 19 to 23 s each on one H200.", "HSE06 relaxation and single point, in our DFT code (167 atoms): 20 s on one H100.", "the molecule O₂ in each method, in our DFT code (2 atoms): 246 s on 8 vCPUs (AMD EPYC).", "r²SCAN force constants by finite differences, in our DFT code (168 atoms): 168 s on 8 vCPUs (AMD EPYC).", "single points in r²SCAN, HSE06, DD-PBE0, HISS, with the search for lower states, in our DFT code (168 atoms): 124 s on one H200.", "single points in HSE06, with the search for lower states, in our DFT code (168 atoms): 36 s on one H200."]}